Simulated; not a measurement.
{"formula": "BaHgO2", "space_group": "R-3m", "property": "dielectric response", "method": {"name": "r²SCAN perturbation theory, at 0 K", "program": "dft", "known_error": "In our tests against measurements, in r²SCAN, electronic permittivities of main-group and closed-shell compounds were typically 4% too high (65 crystals), and static ones under 20 were 4% off (85, mostly measured at room temperature)."}, "notes": ["The indices and the reflectance, at normal incidence, hold well below the gap and above the vibrations, and the polarisability is by Clausius and Mossotti's relation. A single permittivity is a mean over directions, and the single index and the reflectance follow from the mean electronic permittivity. The principal indices are listed lowest first, and the birefringence is their spread.", "Tensors have x along a and y in the plane of a and b, and a Born tensor is that of the atom at its site's listed position, with a row for each direction of the field.", "The listed frequencies are harmonic, at Γ and transverse, with each degenerate set given once. Stability away from Γ wasn't calculated.", "The values leave out spin–orbit coupling.", "The remaining notes are on the crystal's structure and ground state.", "The gap in r²SCAN is typically 20 to 30% too narrow, by our tests."], "caution": "The crystal's structure or ground state is in some doubt; see the notes after the results.", "structure": {"cell": {"a": 4.125, "c": 19.403}, "sites": [["Ba", "3a", 0, 0, 0], ["Hg", "3b", 0, 0, 0.5], ["O", "6c", 0, 0, 0.3988]], "relaxed_in": "r²SCAN", "starting_structure": "a calculated one from the Materials Project"}, "values": {"static_permittivity": 7.9, "electronic_permittivity": 3.43, "ionic_permittivity": 4.47, "refractive_index": 1.85, "principal_refractive_indices": [1.757, 1.757, 2.028], "birefringence": 0.271, "reflectance_below_the_gap": 0.089, "electronic_polarisability_Å3_per_formula_unit": 10.2, "static_permittivity_tensor": [[7.63, 0, 0], [0, 7.63, 0], [0, 0, 8.43]], "electronic_permittivity_tensor": [[3.09, 0, 0], [0, 3.09, 0], [0, 0, 4.11]], "born_charges_e": [{"site": "Ba", "mean": 2.76, "tensor": [[2.75, 0, 0], [0, 2.75, 0], [0, 0, 2.79]]}, {"site": "Hg", "mean": 1.08, "tensor": [[0.13, 0, 0], [0, 0.13, 0], [0, 0, 2.97]]}, {"site": "O", "mean": -1.92, "tensor": [[-1.44, 0, 0], [0, -1.44, 0], [0, 0, -2.88]]}], "infrared_active_frequencies_cm-1": [77, 128, 235, 604], "permittivity_that_each_adds": [1.2, 0.94, 1.83, 0.49], "other_optical_frequencies_cm-1": [197, 643], "highest_polar_longitudinal_frequency_cm-1": 707}, "ground_state": {"method": "r²SCAN", "program": "dft", "energy_above_hull_meV_per_atom": 0, "magnetic_order": "none"}, "notes_on_the_results": {"notes": ["Of the 4.47 that the ions add to the mean permittivity, 1.83 comes from the vibration at 235 cm⁻¹ (kinetic energy 91% O), 1.20 from that at 77 cm⁻¹ (58% Ba and 42% Hg) and 0.94 from that at 128 cm⁻¹ (63% Ba and 32% Hg). The polar vibrations' mean frequency, weighted by what each adds and taken over inverse squares, is 123 cm⁻¹.", "The lowest optical vibration's kinetic energy is 58% Ba and 42% Hg, and the highest one's 100% O.", "The structure's symmetry forbids piezoelectricity.", "The remaining notes are on the crystal's structure and ground state.", "Only estimates put some other structures of this formula higher, so one may still be lower. They rest partly on a stored DFT result in the DFT code's r²SCAN+rVV10, shifted by a fit to the scale of the DFT code's r²SCAN, and partly on structures that a learned potential relaxed, and DFT didn't."]}, "run_times": {"this_property": ["r²SCAN DFPT Γ-point phonons, permittivity and Born charges with their ground state (4 atoms, 108 k-points, further k-points of its own for the field's response): 19 s on 4 vCPUs (AMD EPYC)."]}}